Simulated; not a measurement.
{"formula": "CoTe", "space_group": "P4/nmm", "property": "magnetic ground state among collinear orders", "method": {"name": "r²SCAN+rVV10", "program": "dft", "known_error": "On metals of V to Ni other than oxides and halides in our tests, it told rightly whether a magnet has a net moment or is an antiferromagnet in 82 of 96, made strong magnets' net moments 14% too large on average, and gave moments to 13 of 22 that have no magnetic order. Its competing phases and elements may have used any of our builds. Put on one zero, their energies agreed within 0.13 meV per atom in nine of ten, but about one magnetic run in fifty ended in another state."}, "notes": ["The moments are spins alone, and a site's is that within a sphere whose radius is about 0.4 of its atom's shortest bond.", "The values with spin–orbit coupling rest on a further run, with no atom moved and the spins started along c. All the others leave it out.", "Plain r²SCAN's moments in the antiferromagnetic metals that we tested were about right where the measured ones are large, but 1 to 2 μB too high where those are about 2 μB or less. Plain r²SCAN also gives moments, small or large, to many metals that have no magnetic order.", "r²SCAN puts the magnetic metals Cr, Fe and Co too low in energy beside many of their compounds, so this crystal's energy above the hull may be too high."], "caution": "Some of these results are doubtful; see the notes after them.", "structure": {"origin_choice": 2, "cell": {"a": 3.811, "c": 6.054}, "sites": [["Co", "2a", 0.75, 0.25, 0], ["Te", "2c", 0.25, 0.25, 0.2713]], "relaxed_in": "r²SCAN+rVV10", "starting_structure": "a calculated one from the Open Quantum Materials Database"}, "values": {"magnetic_order": "antiferromagnetic", "kind_of_order_is_decided_in_this_method": true, "net_moment_μB_per_formula_unit": 0.0, "site_moments_μB": {"Co": [1.57, -1.57]}, "with_spin_orbit": {"sizes_of_spin_moments_μB": {"Co": 1.56}}, "without_it_on_the_same_k_points": {"sizes_of_spin_moments_μB": {"Co": 1.57}}, "list_of_orders": [{"order": "the ground state's order (spins opposed in half of the Co–Co pairs at 2.70 Å, all at 3.81 Å, half at 6.03 Å and all at 6.05 Å)", "energy_meV_per_magnetic_atom": -45}, {"order": "spins opposed in half of the Co–Co pairs at 2.70 Å, all at 3.81 Å, half at 6.03 Å and none at 6.05 Å", "energy_meV_per_magnetic_atom": -39}, {"order": "parallel spins", "energy_meV_per_magnetic_atom": 0}, {"order": "spins opposed in half of the Co–Co pairs at 2.70 Å, half at 3.81 Å, half at 6.03 Å and all at 6.05 Å", "energy_meV_per_magnetic_atom": 0.4}, {"order": "spins opposed in all of the Co–Co pairs at 2.70 Å, none at 3.81 Å, all at 6.03 Å and none at 6.05 Å", "energy_meV_per_magnetic_atom": 9.3}]}, "ground_state": {"method": "r²SCAN+rVV10", "program": "dft", "energy_above_hull_meV_per_atom": 149}, "notes_on_the_results": {"notes": ["By their coarse meshes of k-points, the list's energies can be several meV off.", "Another structure of this formula, one from the Materials Project in space group P6_3/mmc, lies 66 meV per atom below the crystal.", "Spins are opposed in half of the Co–Co pairs at 2.70 Å and in all at 3.81 Å. The spins form alternating (111) layers, 2.5 Å apart.", "This is the lowest state found from 23 collinear starts. The list's distances and energies, per Co, are from rougher runs with fewer k-points, on one structure close to the final one. With the two compared states relaxed and with the full k-points, this state lies 23 meV per Co below parallel spins. The list leaves out further states, from +13.8 up.", "Parallel spins gain 40 meV per Co over the state without moments, to which they first led, when they are relaxed from the opposed order's symmetrised structure and larger moments. That shifts atoms by up to 0.04 Å, and the gain includes any tilts or other moves that come with it. The comparison of the orders is with that state.", "In its magnetic order, a distortion strains the crystal by up to 0.9%, which is averaged out in the structure that is given."]}}